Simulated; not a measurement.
{"formula": "YIrAl5", "space_group": "P4/mmm", "property": "relaxed structure and formation energy", "method": {"name": "r²SCAN", "program": "dft", "known_error": "On alloys and other crystals with few anions or none in our tests, it missed measured formation enthalpies by 0.05 eV per atom and volumes by 1.5% on average. Its competing phases and elements may have used one too. Put on one zero, their energies agreed within 0.13 meV per atom in nine of ten, but about one magnetic run in fifty ended in another state."}, "notes": ["A learned potential took the relaxation's first steps, and DFT finished it. No distortion of lower symmetry was looked for, except any that an order of spins or orbitals brings, so the crystal may be unstable against one.", "The values with spin–orbit coupling rest on a further run, with no atom moved. All the others leave it out.", "The hull is built from a list of measured and predicted phases of these elements, in the same method. Most of those were relaxed by a learned potential and then loosely by DFT, which in a few left the potential's cell as it was.", "In our tests the cohesive energies of 22 transition metals missed by 0.4 eV per atom on average, and a compound carries its elements' errors in proportion.", "The states at the Fermi level are averaged over about 0.1 eV.", "A label such as Al1 counts that element's sites, in the structure's order.", "The formation energy is relative to hcp Y (ferromagnetic in r²SCAN, unlike the real metal; the moments lower that metal by about 40 meV per Y atom), fcc Ir and fcc Al.", "Our list of phases has no other structure of this formula, so none was compared."], "structure": {"cell": {"a": 4.282, "c": 6.9}, "sites": [["Y", "1a", 0, 0, 0], ["Ir", "1b", 0, 0, 0.5], ["Al", "1c", 0.5, 0.5, 0], ["Al", "4i", 0, 0.5, 0.3061]], "relaxed_in": "r²SCAN", "before_relaxation": {"source": "a calculated one from the Alexandria database", "space_group": "P4/mmm", "cell": {"a": 4.297, "c": 6.934}, "sites": [["Y", "1a", 0, 0, 0], ["Ir", "1b", 0, 0, 0.5], ["Al", "1c", 0.5, 0.5, 0], ["Al", "4i", 0, 0.5, 0.3045]]}}, "values": {"formation_energy_eV_per_atom": -0.692, "energy_above_hull_meV_per_atom": 25, "cohesive_energy_eV_per_atom": 4.86, "band_gap_eV": 0.0, "states_at_fermi_level_per_eV_per_atom": 0.23, "unenhanced_sommerfeld_coefficient_mJ_per_K2_per_mol_of_atoms": 0.54, "density_g_per_cm3": 5.46, "volume_Å3_per_atom": 18.07, "magnetic_order": "none", "formation_energy_with_spin_orbit_eV_per_atom": -0.687, "band_gap_with_spin_orbit_eV": 0.0, "states_at_fermi_level_with_spin_orbit_per_eV_per_atom": 0.23, "dimensions_of_bonding": 3, "is_polar": false, "nearest_neighbours_Å": {"Ir–Al": 2.52, "Al–Al": 2.68, "Y–Al": 3.01}, "neighbours": {"Y": "12 Al (8 at 3.01 and 4 at 3.03 Å)", "Ir": "8 Al at 2.52 Å [cube]", "Al1": "8 Al at 3.01 Å and 4 Y at 3.03 Å [cuboctahedron]", "Al2": "2 Ir at 2.52 Å, 7 Al (1 at 2.68, 2 at 3.01 and 4 at 3.03 Å) and 2 Y at 3.01 Å"}, "shortest_distances_of_other_pairs_Å": {"Y–Ir": 3.45}, "lowest_mixture_of_other_formulas": [{"formula": "Y2Ir3Al9", "space_group": "Cmcm", "share_of_atoms": 0.667, "formation_energy_eV_per_atom": -0.941, "structure_is_from": "the Materials Project"}, {"formula": "YAl3", "space_group": "P6_3/mmc", "share_of_atoms": 0.191, "formation_energy_eV_per_atom": -0.468, "structure_is_from": "the Materials Project"}, {"formula": "Al", "share_of_atoms": 0.143}], "energy_above_that_mixture_meV_per_atom": 25}, "notes_on_the_results": {"notes": ["The relaxed crystal is itself among the listed phases, one from Alexandria.", "No moments survive from a start with parallel spins."]}, "run_times": {"relaxation_and_ground_state": ["The learned potential PET-MAD, first guess at the structure, which DFT may not use (7 atoms): 12 s on 4 vCPUs (AMD EPYC).", "r²SCAN single point, 4 runs (7 atoms): from 4 s (64 k-points, spin-polarised) to 10 s (256 k-points, spin-polarised, light settings) on 4 vCPUs (AMD EPYC), summing to 29 s.", "r²SCAN relaxation (7 atoms, 294 k-points, 5 steps): 12 s on 4 vCPUs (AMD EPYC).", "r²SCAN relaxation (7 atoms, 640 k-points, 4 steps): 6 s on 16 vCPUs (AMD EPYC).", "r²SCAN single point with band energies (7 atoms, 384 k-points, bands at 179 k-points): 10 s on 4 vCPUs (AMD EPYC).", "r²SCAN single point with density of states (7 atoms, 245 k-points, 1,960-point k-mesh for the density of states): 6 s on 4 vCPUs (AMD EPYC).", "r²SCAN+SOC single point with density of states (7 atoms, 245 k-points, 1,960-point k-mesh for the density of states): 11 s on 16 vCPUs (AMD EPYC).", "Together these used 9.1 vCPU-minutes."]}}